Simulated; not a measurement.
{"formula": "Li2TaNbO6", "space_group": "R3", "property": "Seebeck coefficient against doping and temperature", "of": {"carriers": "electrons"}, "method": {"name": "Boltzmann equation at a constant relaxation time, on r²SCAN's bands with spin–orbit coupling", "program": "The DFT code and BoltzTraP2 26.3.1"}, "notes": ["BoltzTraP2 interpolated the bands from 399 k-points that symmetry leaves distinct, and misses further points near the edges by about 3 meV.", "Each mass is that of one parabolic band with as many electrons and the same conductivity or Seebeck coefficient.", "The values without an axis are for grains of all orientations side by side.", "While one sign of carrier conducts, the coefficient depends on how the relaxation time changes with energy, and not on its length. The second set of values has scattering in proportion to the density of states, which in doped crystals missed measurements by more, nearly always falling short, and sometimes had the wrong sign.", "Doping only moves the Fermi level in the static crystal's bands, which is crude at 10²¹ per cm³. Phonon drag and polarons are left out, and whether the crystal can be so doped or so heated isn't calculated.", "The remaining notes are on the crystal's structure and ground state.", "In a wide-gap oxide of Ti, V, Nb, Ta, Mo or W, the gap in r²SCAN is typically 0 to 15% below the measured edge of absorption, by our tests."], "caution": "Some of these results are doubtful; see the notes after them.", "values": {"net_doping_per_cm3": [1e+18, 1e+19, 1e+20, 1e+21], "seebeck_coefficient_microvolt_per_K": {"300 K": [-715, -517, -323, -149], "600 K": [-804, -606, -408, -215], "900 K": [-840, -642, -443, -246]}, "seebeck_coefficient_with_scattering_by_density_of_states_microvolt_per_K": {"300 K": [-630, -433, -244, -95], "600 K": [-747, -549, -353, -172], "900 K": [-802, -604, -406, -215]}, "seebeck_coefficient_by_axis_microvolt_per_K": {"a": {"300 K": [-712, -514, -319, -145], "600 K": [-801, -603, -405, -212], "900 K": [-837, -639, -440, -243]}, "c": {"300 K": [-719, -521, -327, -153], "600 K": [-808, -610, -412, -218], "900 K": [-843, -644, -446, -248]}}, "conductivity_over_relaxation_time_1e18_per_ohm_m_s": {"300 K": [0.015, 0.15, 1.5, 15], "600 K": [0.014, 0.14, 1.4, 14], "900 K": [0.012, 0.12, 1.2, 12]}, "conductivity_over_relaxation_time_by_axis_1e18_per_ohm_m_s": {"a": {"300 K": [0.012, 0.12, 1.2, 12], "600 K": [0.011, 0.11, 1.1, 10], "900 K": [0.0094, 0.094, 0.93, 9.0]}, "c": {"300 K": [0.022, 0.22, 2.2, 22], "600 K": [0.021, 0.21, 2.1, 20], "900 K": [0.019, 0.19, 1.9, 18]}}, "fermi_level_above_the_conduction_band_bottom_eV": {"300 K": [-0.14, -0.08, -0.02, 0.06], "600 K": [-0.35, -0.23, -0.11, 0.02], "900 K": [-0.58, -0.4, -0.22, -0.03]}, "conductivity_mass_in_electron_masses": {"300 K": [1.9, 1.9, 1.9, 1.9], "600 K": [2.0, 2.0, 2.0, 2.1], "900 K": [2.3, 2.3, 2.3, 2.3]}, "seebeck_mass_in_electron_masses": {"300 K": [5.6, 5.6, 5.7, 6.0], "600 K": [5.6, 5.6, 5.6, 5.5], "900 K": [4.9, 4.9, 4.9, 4.7]}, "highest_power_factor_over_relaxation_time_1e10_W_per_m_K2_s": {"300 K": 33, "600 K": 63, "900 K": 73}, "doping_at_that_power_factor_per_cm3": {"300 K": 1e+21, "600 K": 1e+21, "900 K": 1e+21}, "seebeck_coefficient_at_that_power_factor_microvolt_per_K": {"300 K": -149, "600 K": -215, "900 K": -246}, "gap_of_these_bands_eV": 3.99}, "structure": {"cell": {"a": 5.136, "c": 13.84}, "sites": [["Li", "3a", 0, 0, 0], ["Li", "3a", 0, 0, 0.4965], ["Ta", "3a", 0, 0, 0.7152], ["Nb", "3a", 0, 0, 0.2159], ["O", "9b", 0.0456, 0.3437, 0.7814], ["O", "9b", 0.0466, 0.7029, 0.2817]], "relaxed_in": "r²SCAN", "starting_structure": "an ordered model of a disordered alloy, made by putting other elements into a structure from the Materials Project or the Crystallography Open Database and relaxing it with the learned potential PET-OMat"}, "ground_state": {"method": "r²SCAN", "program": "dft", "energy_above_hull_meV_per_atom": 2, "magnetic_order": "none"}, "notes_on_the_results": {"notes": ["The bands have a gap of 3.99 eV, against a gap of 4.07 eV without spin–orbit coupling.", "Within 0.3 eV of their bottom, the conduction bands have minima at a point near k = (0.14, −0.1, 0.17) (one valley, with one spin), at a point near k = (0.19, 0.38, 0.95) (6 valleys, with one spin, 0.02 eV higher), at Γ (one valley, with one spin, 0.03 eV higher) and at Γ (one valley, 0.08 eV higher). Here k is in the reciprocal axes of the conventional cell. Valleys with a barrier of under 15 meV between them count as one. Where the coupling parts the spins, a valley that is named for a point may lie beside it.", "The highest power factor is sought among the dopings of 10¹⁷ to 10²¹ per cm³ that give the coefficient the carriers' own sign, and leave the Fermi level within 0.5 eV of the gap. At 300, 600 and 900 K it is still rising at one of those limits."], "on_the_method": {"known_error": "In our only tests with gaps over 1 eV in r²SCAN, on three oxides and TiCoSb, whose gaps reach 2.2 eV, it fell short of all 14 measured coefficients, typically by a third."}}, "run_times": {"this_property": ["r²SCAN+SOC single point with band energies, 3 runs (10 atoms, 98 k-points): from 10 s (bands at 65 k-points) to 27 s (bands at 296 k-points) on 16 vCPUs (AMD EPYC), summing to 48 s.", "BoltzTraP2, band interpolation and Boltzmann transport (10 atoms, 22 bands, 399 irreducible k-points): 17 s on 4 vCPUs (AMD EPYC).", "BoltzTraP2, band interpolation and search for valleys (10 atoms, 22 bands, 399 irreducible k-points): 7 s on 4 vCPUs (AMD EPYC).", "Together these used 14 vCPU-minutes."]}}